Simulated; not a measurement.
{"formula": "Cu2CdSnS4", "space_group": "I-42m", "property": "core-level shift in X-ray photoemission", "of": {"line": "Cu 2p", "reference": "copper, in space group 225"}, "method": {"name": "r²SCAN without spin–orbit coupling, with a core electron taken out of one atom in a supercell of 64 atoms, and the valence electrons relaxed (ΔSCF). Our own script subtracts the reference crystal's result", "program": "VASP 6.6.1, with our DFT code and pydefect 0.10.1 for a charged supercell's images", "known_error": "In our tests on 31 lines of mostly covalent crystals with a gap and no oxygen or halogen, it missed the measured shifts by 0.3 eV on average, usually too high, and by about 0.9 in diamond, AlN and ZnS, while in ionic oxides most shifts were about 1 eV too high."}, "notes": ["The hole leaves the supercell charged. The screening part includes a correction of +0.19 eV for its periodic images, with the electrons' permittivity of 9.4 to 10.9 that our DFT code gives in r²SCAN.", "Counted from the valence band's top, as the known error's measurements of such crystals are too, a shift tells as much of that top as of the atom's charge. Counted from the Fermi level, as most spectra are, the line would lie higher by up to that top's real distance from the conduction band. The top is r²SCAN's, whose error differs between kinds of state, so a small shift between two crystals with unlike tops may be the functional's.", "A positive shift is a higher binding energy than the reference's. The initial-state part is from the level's depth in the ground state, and the screening part is positive where the hole is screened less well than in the reference. Satellites, vibrations and surfaces are left out.", "The level's depth is from the crystal's own cell, and the screening part from two runs of the supercell with the same settings, with the hole and without. There the hole's atom is a species of its own, and the others may have softer PAW files.", "The reference was calculated at its measured structure.", "The remaining notes are on the crystal's structure and ground state.", "r²SCAN puts Cu's and Ag's filled d levels too high, so such a compound's gap is typically 0.6 to 1.1 eV too narrow, and can close."], "structure": {"cell": {"a": 5.582, "c": 10.882}, "sites": [["Cu", "4d", 0, 0.5, 0.25], ["Cd", "2a", 0, 0, 0], ["Sn", "2b", 0, 0, 0.5], ["S", "8i", 0.2416, 0.2416, 0.3603]], "relaxed_in": "r²SCAN", "starting_structure": "a calculated one from the Materials Project"}, "values": {"binding_energy_from_the_valence_band_top_eV": 932.18, "binding_energy_shift_eV": -0.52, "initial_state_part_eV": -1.42, "screening_part_eV": 0.9, "counted_from": "the valence band's top", "reference_counted_from": "the Fermi level"}, "ground_state": {"method": "r²SCAN", "program": "our DFT code", "energy_above_hull_meV_per_atom": 6, "magnetic_order": "none"}, "run_times": {"this_property": ["Our DFT code, r²SCAN DFPT permittivity and Born charges with their ground state (8 atoms, 200 k-points, 10×10×10 k-mesh for the density and further k-points of its own for the field's response): 50 s on 16 vCPUs (AMD EPYC).", "pydefect, image-charge correction: 2 s on 4 vCPUs (AMD EPYC).", "Its runs, timed or not, include those on its reference."]}}